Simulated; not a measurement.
{"film": "amorphous In–Zn oxide (In:Zn = 1:3)", "defect": "an oxygen vacancy", "method": "Plane-wave PAW DFT in VASP 6.6.1, with the potentials In_d, Ga_d_GW, Zn, O and H, at 450 eV, in a periodic amorphous cell of about 72 metal atoms, made self-consistent at the one k-point (¼, ¼, ¼). Each run begins with a rough one in PBEsol, which in a charged cell gives a BRMIX warning, as it starts from neutral atoms. Every run is a single point at a structure that r²SCAN relaxed in our DFT code, in a cell that a learned potential had quenched. A defect's structure is a minimum from a search about one site. It needn't be the lowest there, nor its charge the stable one. The cell has one defect for about 100 O, and a uniform background cancels any charge. Its O are matched to the perfect film's by the least movement, which also names any vacant site, and a distance from the defect is from the nearest of that site and its H. r²SCAN and LAK are meta-GGAs, and HSE06 is a screened hybrid. A quadrupole coupling, as NMR sees it, is C_Q = eQV_zz/h, where V_zz is the largest principal value in size of the electric field gradient at the nucleus, with the atoms at rest and no spin. η is that tensor's asymmetry, from 0 to 1, and near 1 the sign of C_Q means little. Q is 2.85783 for ²H, −25.58 for ¹⁷O, 772 for ¹¹⁵In, 107 for ⁷¹Ga and 122 for ⁶⁷Zn, in mb (Pyykkö, Mol. Phys. 116, 1328, 2018), the last good to 8%. The cores are frozen, so their polarisation is left out. The atoms described are any H, any hydroxyl's O, the nearest metal to any H on metal and, where electrons are trapped, the nearby metal or pair of metals whose spheres gain most s electrons in r²SCAN. Beside an H, those must also match the metals that hold the electrons in our DFT code. If that leaves no O or no metal, the most changed one is added, which is that within 4 Å whose 1s level the defect moves most, up or down. In, Ga and Zn count as bonded to O within 2.65, 2.35 and 2.5 Å, and to H within 2.45, 2.2 and 2.25, and H to O within 1.3.", "film's_making": "The film is modelled by 7 cubic, periodic and stoichiometric cells of 153 atoms, with no surface and no hydrogen of their own. A learned potential cooled each from a melt, at 30 K/ps from 1,900 to 700 K, at no pressure. Most compositions were cooled more slowly, but those like this one then tend to crystallise. 3 more of this film's cells were dropped for beginning to crystallise. r²SCAN relaxed the cells to zero pressure, though a cube keeps a shear stress of about 1 GPa, and aged them: it put a vacancy (neutral, and +2) or a proton at each O, or a hydride beside each metal atom, relaxed, undid that and relaxed again, and kept any form that was over 0.04 eV lower with no O–O or metal–metal bond. A wider search can still find lower ones. A sputtered or ALD film isn't made so, and its structure may differ.", "known_errors": "Against PySCF's r²SCAN with all electrons in 11 small molecules, the gradients at In, Ga and Zn were on average 10 to 12% too small with the usual potentials, and 2 to 4% with semicore ones, which free the next s and p shells. With either they were about 4% too small at O, and 3% too large at H. In four cells of amorphous InGaZnO₄, semicore potentials raised In's by 10%, Ga's by 9% and Zn's by 4%. No value here is corrected for that. In five defects' cells with the usual potentials, a cutoff of 600 eV or four k-points moved an element's in r²SCAN by under 1% on average. No larger cell was tried, and no second code has repeated a film.", "lab_check": "Against seven measured couplings of Zn, Ga and O in crystalline oxides and hydroxides, r²SCAN's median miss was 20%, which misses our bar of 15%, LAK's 20% and HSE06's 18%. r²SCAN's were 20 to 26% too small at three Ga, 43% at the one Zn, and up to 17% too large at three O. With semicore potentials, which we tried afterwards, its median miss was 18%. We found none at In or H, or in a film.", "series": "Quadrupole couplings: oxygen vacancies in amorphous In–Zn oxide (In:Zn = 1:3)", "cell": {"name": "cell 5, site 72", "atoms_with_no_defect": "In18 Zn54 O81", "side_Å": 12.4, "film's_density_g/cm³": 6.03}, "charge": "0", "metals_about_the_vacant_site_in_the_perfect_film": "Zn4", "atoms_within_4_Å_of_the_defect_or_described_below,_by_their_numbers_in_this_cell,_xyz_in_Å": "the vacant site: 0.00 0.00 0.00; Zn 37: 0.87 -0.42 1.31; Zn 50: 0.25 -1.56 -0.81; Zn 39: -1.78 0.18 0.53; Zn 59: 0.98 1.36 -1.30; O 102: 1.07 -0.52 -2.30; O 126: 1.81 -2.03 0.30; O 114: 1.73 1.10 2.32; O 151: 1.01 2.97 -0.07; O 133: -2.99 0.80 -0.96; O 79: -2.39 -1.24 2.02; O 119: 0.76 -1.38 3.00; O 135: -0.22 1.90 -2.86; O 140: -2.39 1.66 1.88; Zn 56: -0.41 0.01 -3.52; O 146: -0.72 -3.22 -1.30; Zn 58: -2.38 -2.30 -1.78; O 112: 2.91 1.81 -1.60; O 143: -2.15 -0.93 -3.13; Zn 52: -1.09 -1.45 3.48", "about_this_form": ["In r²SCAN this form's highest filled level lies 0.3 to 0.7 eV under the conduction edge. "], "nuclei": [{"nucleus": "¹⁷O of atom 102", "is": "the most changed O within 4 Å", "neighbours_(and_how_many_O_each_metal_has)": "Zn at 1.94 Å (4 O), Zn at 2.00 Å (3 O), Zn at 2.00 Å (4 O), Zn at 2.13 Å (4 O)", "from_the_defect_Å": 2.59, "in_the_perfect_film": "Zn at 1.88 Å (4 O), Zn at 1.95 Å (4 O), Zn at 1.96 Å (4 O)", "moved_from_there_Å": 0.32, "in_the_perfect_film_in_r²SCAN": {"C_Q_MHz": 3.38, "η": 0.61}, "C_Q_MHz": {"r²SCAN": -2.05, "LAK": -1.93, "HSE06": -2.08}, "η": {"r²SCAN": 0.29, "LAK": 0.27, "HSE06": 0.3}}, {"nucleus": "⁶⁷Zn of atom 37", "is": "a metal with a share of the trapped electrons", "neighbours": "O at 1.95, 2.02 and 2.12 Å; nearest metal Zn at 2.48 Å", "from_the_defect_Å": 1.62, "in_the_perfect_film": "O at 1.96, 1.96, 2.03 and 2.08 Å; nearest metal Zn at 2.90 Å", "moved_from_there_Å": 0.52, "s_electrons_gained_in_r²SCAN": 0.06, "in_the_perfect_film_in_r²SCAN": {"C_Q_MHz": 17.9, "η": 0.58}, "C_Q_MHz": {"r²SCAN": 21.4, "LAK": 21.9, "HSE06": 22.0}, "η": {"r²SCAN": 0.51, "LAK": 0.54, "HSE06": 0.56}}], "other_atoms_within_4_Å": {"columns": "the atom (and its neighbours), its distance from the defect in Å, C_Q in MHz in the perfect film in r²SCAN, the same here in r²SCAN, LAK and HSE06, and η here in r²SCAN", "rows": ["Zn 50 (3 O, was 4 O) 1.77 13.8 13.2 12.7 12.6 0.56", "Zn 39 (3 O, was 4 O) 1.87 18.5 15.6 16.2 16.3 0.68", "Zn 59 (4 O) 2.12 13.0 19.4 19.6 19.4 0.62", "O 126 (InZn3, was InZn2) 2.74 -4.88 5.20 4.91 5.35 0.69", "O 114 (InZn3) 3.09 2.13 2.23 2.14 2.32 0.83", "O 151 (In2Zn2) 3.14 -2.48 2.82 2.66 2.91 0.69", "O 133 (InZn3) 3.24 2.70 2.63 2.49 2.70 0.36", "O 79 (InZn3) 3.37 -1.80 1.99 1.93 2.04 0.62", "O 119 (Zn4) 3.39 1.12 -1.16 -1.05 -1.21 0.77", "O 135 (InZn3) 3.44 -2.09 -2.30 -2.21 -2.38 0.50", "O 140 (InZn3) 3.47 1.30 -1.78 -1.72 -1.75 0.67", "Zn 56 (4 O) 3.55 13.5 -16.0 -16.2 -16.6 0.19", "O 146 (Zn4) 3.55 -2.34 -2.83 -2.70 -2.89 0.62", "Zn 58 (4 O) 3.76 21.0 20.0 20.4 -20.6 0.97", "O 112 (InZn3) 3.79 3.18 -2.59 -2.49 -2.72 0.92", "O 143 (Zn4) 3.91 -1.81 -1.88 -1.77 -1.96 0.28", "Zn 52 (4 O) 3.92 23.9 25.8 26.4 26.3 0.53"]}, "run_times": ["r²SCAN ground state, with core levels and field gradients, in VASP, 2 runs (152 to 153 atoms): 417 to 571 s each on 16 vCPUs (AMD EPYC, Intel Xeon).", "LAK ground state, with core levels and field gradients, in VASP (152 atoms): 402 s on 16 vCPUs (Intel Xeon).", "HSE06 ground state, with core levels and field gradients, in VASP (152 atoms): 2,042 s on 16 vCPUs (AMD EPYC)."]}